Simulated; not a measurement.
{"formula": "SrAgSF", "space_group": "P4/nmm", "property": "point defect", "of": {"defect": "N on S's site"}, "method": {"name": "r²SCAN supercell at one k-point, searched from several starting structures in PBEsol, corrected for its size, and set against HSE06's band edges", "program": "VASP 6.6.1, with our DFT code for the band edges and the permittivity, and pydefect 0.10.1 for the correction", "known_error": "Twenty-four acceptors' levels were 0.26 eV from measured ones on average, and mostly too deep; formation energies were 0.5 eV off for Schottky and Frenkel pairs, nearly all in halides, and a like calculation of neutral oxygen vacancies was 0.8 eV off."}, "notes": ["Charges from +1 to −1 were calculated, in a supercell of 64 atoms whose images lie 11.5 Å apart. There, at one mean-value k-point, away from Γ, VASP relaxed eleven defect structures with PBEsol, and then, with r²SCAN, the best at each charge that the defect held. A relaxation stops, often at its first step in the second functional, once it is predicted to gain under 4 meV more in the first or 8 meV in the second, and that gain is counted. One that runs out of steps may have up to 50 meV left. The size correction (after Kumagai and Oba) uses a static permittivity of 11 to 26 by axis.", "Only the nearest neighbours are listed, so longer bonds may be left out.", "The remaining notes are on the crystal's structure and ground state.", "r²SCAN puts Cu's and Ag's filled d levels too high, so such a compound's gap is typically 0.6 to 1.1 eV too narrow, and can close."], "caution": "Some of these results are doubtful; see the notes after them.", "structure": {"origin_choice": 2, "cell": {"a": 4.066, "c": 9.117}, "sites": [["Ag", "2a", 0.75, 0.25, 0], ["Sr", "2c", 0.25, 0.25, 0.345], ["S", "2c", 0.25, 0.25, 0.8067], ["F", "2b", 0.75, 0.25, 0.5]], "relaxed_in": "r²SCAN", "starting_structure": "a calculated one from the Materials Project"}, "values": {"stable_charges": null, "transition_levels": null, "formation_energy_with_fermi_level_at_valence_band_top_eV": null, "formation_energy_with_fermi_level_in_mid_gap_eV": null}, "ground_state": {"method": "r²SCAN", "program": "our DFT code", "energy_above_hull_meV_per_atom": 0, "magnetic_order": "none"}, "notes_on_the_results": {"notes": ["The band edges are HSE06's, by our DFT code, 2.3 eV apart. Aligned by the mean electrostatic potential, HSE06's valence-band top lies 0.47 eV below r²SCAN's, and its conduction-band bottom 0.16 eV above r²SCAN's, whose gap is 1.69 eV with the supercell's settings. Unless it is said below, a deep level stays put while those edges move, so its depth changes by that edge's shift.", "The defect's levels aren't settled, since at a charge of −1 the whole cell rearranged. Started from the same rearrangement, the perfect supercell falls by 0.34 eV in PBEsol, so at the search's rough settings the crystal itself isn't stable.", "The study goes on without counting those runs of the defect, so none of the numbers below is settled. Started from the distortion around one of the defect's states, the perfect supercell falls by 0.34 eV in PBEsol, and each state's energy may hold a gain of that kind. As the Fermi level rises through the gap, the defect's charge goes from 0 to −1. (0/−1) lies 2.00 eV above the valence-band top and 0.32 eV below the conduction-band bottom.", "At a charge of −1, it has 4 Ag at 2.34 to 2.40 Å and 4 Sr at 3.15 Å, where S had 4 Ag at 2.69 Å and 4 Sr at 3.19 Å. At a charge of 0, with one unpaired electron and 73% of the atoms' spin on one N, it has 3 Ag at 2.12 to 2.51 Å and 2 Sr at 2.88 to 2.97 Å, where S had 4 Ag at 2.69 Å and 4 Sr at 3.19 Å (of which 1 Ag is now 3.75 Å away and 2 Sr are now 3.44 Å away), and lies 0.3 Å off the site, and 4 Ag atoms have moved 1.2 to 1.3 Å off their sites.", "Formation energy, not settled: 4.38 eV with the Fermi level in mid-gap (4.38 eV at the valence-band top and 4.06 eV at the conduction-band bottom), under the conditions of growth that favour the defect most, with chemical potentials, counted from the elements at 0 K, of −1.03 eV for N and −0.50 eV for S, in equilibrium with elemental Ag, N₂ gas at 1000 K and 1 bar, solid SrF₂ from the Materials Project and solid SrS from the Materials Project.", "At a charge of −1 the defect can capture a hole from the valence-band top, which frees 2.00 eV. Its luminescence isn't settled, since its levels aren't, so these numbers are only for information. The atoms then move, by 26.4 amu^½ Å in mass-weighted distance, and give 1.35 eV to phonons, so the emission peaks at 0.64 eV. Of that relaxation, 0.27 eV is the correction for the cell's size, mostly for the ions' polarisation beyond it. The motion and its forces are only those within the cell. By the forces that set off that motion, the phonons' mean energy is 9 meV, and so the Huang–Rhys factor is 143. That makes the band 0.27 eV wide at half its height in the cold, and 0.63 eV at 300 K. The two states' parabolas cross 0.08 eV up, which is the classical barrier to capture without light. Any error in HSE06's gap passes into these energies.", "At a charge of 0 and −1 at least one starting structure didn't settle, or rearranged the whole cell, and is left out.", "These further numbers aren't settled. Another state at a charge of −1 isn't counted, since the whole cell rearranged. If it is counted, then by r²SCAN's own states, at +1, 0 and −1, (0/−1) lies 1.10 eV below the conduction-band bottom. A rearranged cell's energy may include the 0.34 eV that the perfect supercell gains too.", "Another form of this crystal is 3 meV per atom lower, so this one may be unstable to a distortion that this supercell can't hold."]}, "run_times": {"this_property": ["Our DFT code, r²SCAN single point (8 atoms, 64 k-points): 5 s on 4 vCPUs (AMD EPYC).", "Our DFT code, HSE06 single point (8 atoms, 64 k-points): 16 s on 16 vCPUs (AMD EPYC).", "Our DFT code, r²SCAN single point with band energies (8 atoms, 128 k-points, bands at 4 k-points): 7 s on 4 vCPUs (AMD EPYC).", "Our DFT code, r²SCAN DFPT Γ-point phonons, permittivity and Born charges with their ground state (8 atoms, 100 k-points, further k-points of its own for the field's response): 27 s on 16 vCPUs (AMD EPYC).", "Our DFT code, r²SCAN DFPT Γ-point phonons with their ground state (8 atoms, 384 k-points): 41 s on 16 vCPUs (AMD EPYC).", "pydefect, finite-size charge corrections, 12 runs: 2 to 3 s each on 4 vCPUs, summing to 31 s.", "Its runs, timed or not, include those on the perfect crystal, and any on an element, but not those behind its hull of competing phases."]}}